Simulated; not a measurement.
{"formula": "FeSnSbO6", "space_group": "P-31c", "property": "relaxed structure and formation energy", "method": {"name": "r²SCAN+U (U = 2.5 eV on Fe)", "program": "dft", "known_error": "On oxides and halides with a U in our tests, it missed measured formation enthalpies by 0.03 eV per atom and volumes by 1% on average. Its competing phases and elements may have used any of our builds. Put on one zero, their energies agreed within 0.13 meV per atom in nine of ten, but about one magnetic run in fifty ended in another state."}, "notes": ["A learned potential took the relaxation's first steps, and DFT finished it. No distortion of lower symmetry was looked for, except any that an order of spins or orbitals brings, so the crystal may be unstable against one.", "The values with spin–orbit coupling rest on a further run, with no atom moved and the spins started along c. All the others leave it out.", "The hull is built from a list of measured and predicted phases of these elements, in the same method. Most of those were relaxed by a learned potential and then loosely by DFT, which in a few left the potential's cell as it was.", "The energies of the metals with a U, and of O₂, F₂ and Cl₂, each have a shift that is fitted to measured formation enthalpies.", "In our tests on oxides, the gap in r²SCAN with a U missed measured ones by 0.5 eV on average, and was about as often too wide as too narrow.", "r²SCAN+U can choose the wrong magnetic order, or give one to a crystal that really has none."], "values": {"formation_energy_eV_per_atom": -1.667, "energy_above_hull_meV_per_atom": 122, "band_gap_eV": 2.42, "gap_is_direct": true, "least_direct_gap_eV": 2.42, "density_g_per_cm3": 6.37, "volume_Å3_per_atom": 11.36, "magnetic_order": "antiferromagnetic", "kind_of_order_is_decided_in_this_method": true, "net_moment_μB_per_formula_unit": 0.0, "formation_energy_with_spin_orbit_eV_per_atom": -1.66, "band_gap_with_spin_orbit_eV": 2.42, "dimensions_of_bonding": 3, "is_polar": false, "nearest_neighbours_Å": {"Sb–O": 1.99, "Sn–O": 2.06, "Fe–O": 2.08}, "neighbours": {"Fe": "6 O at 2.08 Å [FeO₆ octahedron, angles 86 to 94°]", "Sn": "6 O at 2.06 Å [SnO₆ octahedron, angles 83 to 95°]", "Sb": "6 O at 1.99 Å [SbO₆ octahedron, angles 86 to 94°]", "O": "1 Sb at 1.99 Å, 1 Sn at 2.06 Å and 1 Fe at 2.08 Å"}, "shortest_distances_of_other_pairs_Å": {"Sn–Sb": 3.0, "Fe–Sn": 3.71, "Fe–Sb": 3.71}, "lowest_mixture_of_other_formulas": [{"formula": "FeSbO4", "space_group": "I4_1md", "share_of_atoms": 0.667, "formation_energy_eV_per_atom": -1.694, "structure_is_from": "the Materials Project"}, {"formula": "SnO2", "space_group": "P4_2/mnm", "share_of_atoms": 0.333, "formation_energy_eV_per_atom": -1.968, "structure_is_from": "the Materials Project"}], "energy_above_that_mixture_meV_per_atom": 118}, "structure": {"cell": {"a": 5.193, "c": 8.752}, "sites": [["Fe", "2b", 0, 0, 0], ["Sn", "2c", "1/3", "2/3", 0.25], ["Sb", "2d", "2/3", "1/3", 0.25], ["O", "12i", 0.0108, 0.3428, 0.6274]], "relaxed_in": "r²SCAN+U (U = 2.5 eV on Fe)", "before_relaxation": {"source": "a calculated one from the Alexandria database", "space_group": "P-31c", "cell": {"a": 5.254, "c": 8.865}, "sites": [["Fe", "2b", 0, 0, 0], ["Sn", "2c", "1/3", "2/3", 0.25], ["Sb", "2d", "2/3", "1/3", 0.25], ["O", "12i", 0.0109, 0.3424, 0.627]]}}, "notes_on_the_results": {"notes": ["Through its 6 O, Fe shares corners with 6 Sn and 6 Sb. Through its 6 O, Sn shares edges with 3 Sb, and corners with 6 Fe. Through its 6 O, Sb shares edges with 3 Sn, and corners with 6 Fe.", "The formation energy is relative to Fe's fitted energy, grey Sn, rhombohedral Sb and O₂'s fitted energy.", "The crystal lies 122 meV per atom above another structure of this formula, one built by analogy with a form of CrSnSbO₆, in space group P4_2nm. That structure has a formation energy of −1.789 eV per atom and 11.4 Å³ per atom, and is listed with 18 atoms in its primitive cell. On its own mesh of k-points, that structure's gap is 2.5 eV in r²SCAN+U (a full calculation may find another magnetic order, and a gap that differs by about 1 eV).", "The relaxed crystal is itself among the listed phases, one from Alexandria.", "Occupations of the d shells' natural orbitals, out of 1 for each spin, with U = 2.5 eV on Fe: Fe, majority 1.00 × 3, 0.99 × 2 and minority 0.23 × 2, 0.10, 0.07 × 2.", "The band gap is direct, at L."]}, "run_times": {"relaxation_and_ground_state": ["The learned potential PET-OMat, first guess at the structure, which DFT may not use (18 atoms): 9 s on 4 vCPUs (AMD EPYC).", "r²SCAN+U single point, 7 runs (18 atoms): from 11 s (48 k-points, light settings) to 21 s (100 k-points, spin-polarised, light settings) on 4 vCPUs (Intel Xeon), summing to 1.8 min.", "r²SCAN+U single point, 7 runs (spin-polarised): from 8 s (18 atoms, 245 k-points) to 26 s (72 atoms, 24 k-points, light settings) on 16 vCPUs, summing to 1.9 min.", "r²SCAN+U relaxation (18 atoms, 48 k-points, spin-polarised, 6 steps): 7 s on 16 vCPUs (AMD EPYC).", "r²SCAN+U single point with band energies, 2 runs (18 atoms, 245 k-points, spin-polarised): 11 s (bands at 33 k-points) and 39 s (bands at 75 k-points) on 16 vCPUs.", "r²SCAN+U single point with band energies (18 atoms, 48 k-points, bands at 11 k-points, spin-polarised): 32 s on 4 vCPUs (Intel Xeon).", "r²SCAN+U+SOC single point with band energies (18 atoms, 48 k-points, bands at 11 k-points): 16 s on 16 vCPUs (AMD EPYC).", "Together these used 59 vCPU-minutes."]}}